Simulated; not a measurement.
{"material": "amorphous SiO₂/largely crystalline HfO₂ with an oxide layer of 75% Mo and 25% Pa", "family": "dipole layers between amorphous silica and largely crystalline hafnia", "design": {"dopant": "Pa", "codopant": "Mo", "share": 75}, "added_cations_1e14_per_cm2": {"Mo": 5.44, "Pa": 1.81}, "method": "Learned potentials made this structure. NEP89 quenched the two films, and PET-MAD relaxed them, and then, with every mass set to 25 u, melted the middle of the stack at 5000 K, held it at 3200 K for 4.5 ps, cooled it to 1400 K in 9 ps and then to 100 K, and relaxed it. r²SCAN at 500 eV (PAW, Γ point, dipole correction) then relaxed it for up to 12 steps, towards 0.12 eV/Å. Atoms tagged 0 stayed where the potentials put them, and those tagged 2 moved as one body. The undoped stacks' and crystalline oxides' values were calculated beforehand in the DFT code, with the same PAW files. A threshold shift is the vacuum step of a blank, which is the same stack with a layer of HfO₂, less this stack's.", "check_against_measurements": "This method missed its check: for six elements, differences between mean shifts were 0.32 V off, where 0.25 was allowed and predicting no change gives 0.44. That supports a large change's direction, and not its size. The other quantities are unchecked. No measured shift was compared for Mo. No measured shift was compared for Pa.", "limits": "There is no silicon channel, gate metal or fixed charge, and the layer was put at the interface by hand. The potentials have no explicit long-range electrostatics. PET-MAD's energies favour large dipoles more than r²SCAN's do, so it probably exaggerates differences between layers. The slab's free faces can set its gap. The melt's height is fixed by an assumed volume for each oxide, which the added thickness mostly repeats.", "note": "This is one small glass. Its step scatters from glass to glass by 0.6 to 1.2 V, depending on the layer, so only the mean of many is a prediction. A state's shares are as the DFT code divides it among the atoms, and another division would give other shares.", "zero_of_the_shifts": "The blank only adds HfO₂ to HfO₂, which should shift nothing, yet its vacuum step lies 0.26 ± 0.05 V from that of the stack with no layer, for an unknown cause. So the zero of these shifts is unsure by about that much, and those from the blank were mostly more negative than the measured ones. This layer's mean shift is negative from the blank and positive from the stack with no layer, so the calculation doesn't show which way it moves a threshold.", "threshold_shift_of_all_cells_V": {"mean": -0.238, "standard_error": 0.08, "cells": 124, "mean_from_the_stack_with_no_layer": 0.026}, "r2SCAN": {"vacuum_step_hafnia_less_silica_eV": -0.309, "slab_gap_eV": 1.935, "highest_filled_state_shares": {"Si": 0.0, "O": 0.96, "Hf": 0.04, "Mo": 0.0, "Pa": 0.0}, "lowest_empty_state_shares": {"Si": 0.02, "O": 0.37, "Hf": 0.0, "Mo": 0.6, "Pa": 0.0}, "threshold_shift_V": -0.958, "largest_force_left_eV_per_angstrom": 0.077, "dopants": {"Mo": {"effective_coordination_number": 4.0, "oxygen_bond_angstrom": 1.79, "share_of_its_oxygens_on_Si": 0.26, "share_of_its_oxygens_on_Hf": 0.41}, "Pa": {"effective_coordination_number": 5.67, "oxygen_bond_angstrom": 2.186, "share_of_its_oxygens_on_Si": 0.08, "share_of_its_oxygens_on_Hf": 0.5}}, "Si_O_Si_bridges": 41, "oxygens_on_one_Si": 14, "O_O_bonds": 0}, "structure_from_the_learned_potentials": {"cell_angstrom": [10.5, 10.5, 31.0], "elements": "Si O Si O O O O O O Si O O Si O O O Si O O O Si O O O Si O O O O O Si O Si Si Si Si Si Si O O O O O Si Si O O O Si O O Si O Si Si O O Si O Si O O O O Si O O O O O Si O O O O Hf O O O O Hf O O Hf O Hf Hf O O O O O Hf O Hf O Hf O Hf Hf Hf O Hf O Hf O Hf O Hf O O Hf O O Hf O Hf O O O O O O Hf Hf Hf Hf O O O O Hf O O O O O O O O O Hf O O Mo O O Mo O O Mo O Pa O Mo O O O O Pa O O O O Mo O Mo O O O O O O O O", "tags": "1101011001111011100000001111101011110001110010010010100110011011100100011222211212221212111121121112121222112221121122111211122112222222111122121111111111111111111111111111111", "positions_angstrom": [[2.472, 3.808, 18.161], [6.752, 5.66, 16.287], [9.562, 9.841, 6.725], [3.817, 2.954, 14.963], [8.583, 8.67, 6.117], [10.136, 4.712, 11.201], [0.648, 2.737, 12.548], [3.155, 3.699, 8.28], [9.185, 4.072, 6.02], [3.78, 4.973, 11.552], [3.174, 0.332, 10.081], [8.206, 9.76, 17.635], [7.862, 7.993, 9.918], [2.905, 9.26, 8.013], [2.19, 8.406, 10.409], [6.844, 2.882, 10.725], [2.152, 9.722, 9.448], [1.441, 1.63, 7.716], [7.373, 2.01, 6.2], [2.531, 6.176, 7.73], [7.741, 3.559, 6.651], [5.068, 5.57, 8.01], [2.299, 7.861, 5.789], [6.284, 1.317, 8.471], [3.865, 0.344, 11.553], [1.344, 3.058, 10.046], [8.936, 6.792, 10.144], [4.463, 3.511, 11.533], [8.624, 9.385, 10.262], [8.574, 0.166, 7.742], [6.393, 6.597, 12.166], [7.752, 3.458, 8.307], [2.546, 8.506, 11.997], [7.422, 2.255, 9.364], [5.74, 2.586, 11.854], [9.624, 0.155, 10.332], [7.122, 0.737, 7.215], [2.515, 6.272, 6.112], [0.587, 4.054, 7.735], [5.292, 1.041, 11.614], [2.797, 1.15, 12.519], [3.557, 5.628, 10.101], [2.121, 0.061, 5.812], [1.067, 1.28, 6.147], [4.972, 2.075, 18.175], [4.037, 5.784, 5.635], [10.129, 0.573, 5.812], [0.599, 10.332, 9.636], [3.575, 5.255, 8.564], [0.416, 9.106, 7.237], [6.206, 2.74, 13.415], [7.108, 8.424, 6.816], [4.03, 3.381, 18.275], [5.492, 5.781, 6.449], [1.964, 9.177, 6.687], [6.629, 7.707, 10.977], [2.406, 5.162, 17.311], [1.657, 3.068, 8.452], [7.347, 8.009, 8.375], [0.987, 3.863, 11.419], [0.864, 0.95, 14.548], [6.373, 9.893, 6.656], [4.897, 5.944, 12.231], [2.249, 4.679, 12.032], [9.124, 5.933, 11.52], [0.985, 2.749, 5.438], [1.237, 5.369, 5.564], [8.798, 1.485, 9.842], [6.233, 7.219, 6.183], [6.572, 4.59, 6.123], [0.334, 4.105, 6.135], [7.596, 5.501, 11.969], [9.021, 7.174, 16.85], [2.316, 8.104, 23.742], [0.554, 3.171, 25.557], [4.065, 6.991, 24.029], [5.811, 5.584, 23.543], [0.614, 1.433, 21.979], [4.044, 1.339, 21.88], [7.57, 0.364, 25.494], [7.775, 2.803, 20.086], [4.061, 3.175, 25.555], [0.56, 0.362, 25.5], [4.059, 1.74, 24.03], [9.453, 9.207, 19.771], [0.565, 6.988, 24.035], [9.362, 5.4, 21.463], [7.557, 3.174, 25.553], [1.956, 4.123, 19.686], [7.511, 9.588, 21.165], [1.893, 9.386, 16.686], [2.135, 9.413, 19.62], [9.308, 4.323, 25.13], [9.396, 1.476, 20.123], [6.12, 5.298, 21.388], [2.304, 0.327, 23.545], [9.366, 10.497, 21.465], [9.192, 2.087, 15.459], [2.072, 0.402, 18.062], [2.307, 4.323, 25.13], [2.434, 5.301, 21.442], [5.809, 2.855, 23.735], [0.562, 7.948, 20.156], [4.058, 5.614, 25.496], [0.555, 1.737, 24.028], [4.072, 8.423, 25.557], [0.52, 7.766, 13.822], [7.676, 4.042, 21.711], [5.81, 4.324, 25.124], [7.565, 8.423, 25.555], [5.816, 8.107, 23.733], [5.758, 0.428, 21.258], [9.58, 6.498, 19.754], [9.308, 5.583, 23.549], [2.317, 0.143, 21.415], [5.481, 6.996, 20.32], [9.318, 9.576, 25.126], [9.319, 8.105, 23.742], [4.073, 7.966, 18.396], [10.009, 9.063, 14.921], [1.133, 6.865, 15.444], [0.57, 8.42, 25.562], [9.951, 0.455, 11.923], [0.552, 2.774, 20.436], [10.063, 9.049, 16.836], [7.561, 1.739, 24.024], [5.818, 9.573, 25.125], [9.487, 3.974, 19.843], [0.63, 7.75, 18.078], [5.813, 0.331, 23.543], [7.556, 5.616, 25.502], [7.565, 6.99, 24.029], [4.062, 0.364, 25.498], [2.306, 2.851, 23.745], [9.314, 0.33, 23.539], [2.302, 5.579, 23.547], [2.392, 6.767, 19.873], [4.164, 9.432, 21.201], [0.642, 4.174, 21.845], [6.987, 4.712, 19.379], [0.559, 5.612, 25.507], [2.317, 9.573, 25.13], [7.419, 1.516, 21.793], [9.308, 2.858, 23.737], [0.986, 0.953, 12.896], [4.214, 6.802, 15.508], [5.959, 9.9, 19.348], [5.292, 2.14, 15.001], [2.308, 7.22, 12.873], [5.879, 2.263, 16.791], [3.976, 7.871, 20.206], [0.55, 6.726, 21.848], [8.452, 5.647, 17.978], [7.246, 7.473, 18.806], [5.97, 7.021, 15.428], [0.606, 9.421, 21.657], [1.376, 9.464, 12.724], [3.604, 7.001, 21.921], [1.982, 1.393, 19.89], [2.452, 7.248, 16.986], [4.261, 4.533, 21.395], [8.288, 2.403, 17.992], [4.932, 0.522, 14.704], [5.895, 1.943, 19.562], [7.561, 9.125, 19.166], [6.29, 8.45, 16.243], [9.763, 2.377, 17.01], [3.988, 0.824, 17.915], [9.733, 6.822, 12.711], [7.661, 6.599, 21.92], [0.022, 0.582, 17.456], [1.491, 2.568, 17.632], [6.552, 7.25, 13.657], [9.949, 4.207, 17.029], [3.952, 9.319, 12.102]]}, "structure_after_r2SCAN": {"cell_angstrom": [10.5, 10.5, 31.0], "elements": "Si O Si O O O O O O Si O O Si O O O Si O O O Si O O O Si O O O O O Si O Si Si Si Si Si Si O O O O O Si Si O O O Si O O Si O Si Si O O Si O Si O O O O Si O O O O O Si O O O O Hf O O O O Hf O O Hf O Hf Hf O O O O O Hf O Hf O Hf O Hf Hf Hf O Hf O Hf O Hf O Hf O O Hf O O Hf O Hf O O O O O O Hf Hf Hf Hf O O O O Hf O O O O O O O O O Hf O O Mo O O Mo O O Mo O Pa O Mo O O O O Pa O O O O Mo O Mo O O O O O O O O", "tags": "1101011001111011100000001111101011110001110010010010100110011011100100011222211212221212111121121112121222112221121122111211122112222222111122121111111111111111111111111111111", "positions_angstrom": [[2.391, 3.794, 18.052], [6.615, 5.77, 16.3], [9.562, 9.841, 6.725], [3.685, 2.894, 14.918], [8.583, 8.67, 6.117], [10.072, 4.649, 11.18], [0.622, 2.7, 12.543], [3.155, 3.699, 8.28], [9.185, 4.072, 6.02], [3.724, 4.952, 11.539], [3.125, 0.325, 10.067], [8.142, 9.761, 17.534], [7.839, 7.969, 9.922], [2.905, 9.26, 8.013], [2.124, 8.393, 10.37], [6.799, 2.879, 10.711], [2.109, 9.721, 9.434], [1.441, 1.63, 7.716], [7.373, 2.01, 6.2], [2.531, 6.176, 7.73], [7.741, 3.559, 6.651], [5.068, 5.57, 8.01], [2.299, 7.861, 5.789], [6.284, 1.317, 8.471], [3.814, 0.319, 11.541], [1.321, 3.038, 10.035], [8.899, 6.757, 10.138], [4.397, 3.486, 11.473], [8.598, 9.361, 10.269], [8.574, 0.166, 7.742], [6.344, 6.568, 12.147], [7.752, 3.458, 8.307], [2.492, 8.475, 11.953], [7.407, 2.254, 9.367], [5.674, 2.567, 11.818], [9.589, 0.138, 10.341], [7.122, 0.737, 7.215], [2.515, 6.272, 6.112], [0.587, 4.054, 7.735], [5.241, 1.02, 11.57], [2.757, 1.113, 12.516], [3.517, 5.634, 10.095], [2.121, 0.061, 5.812], [1.067, 1.28, 6.147], [4.878, 2.047, 18.082], [4.037, 5.784, 5.635], [10.129, 0.573, 5.812], [0.555, 10.336, 9.617], [3.575, 5.255, 8.564], [0.416, 9.106, 7.237], [6.108, 2.731, 13.38], [7.108, 8.424, 6.816], [3.947, 3.362, 18.179], [5.492, 5.781, 6.449], [1.964, 9.177, 6.687], [6.587, 7.672, 10.951], [2.34, 5.141, 17.194], [1.657, 3.068, 8.452], [7.347, 8.009, 8.375], [0.937, 3.823, 11.412], [0.796, 0.903, 14.558], [6.373, 9.893, 6.656], [4.855, 5.906, 12.218], [2.195, 4.652, 12.009], [9.066, 5.875, 11.504], [0.985, 2.749, 5.438], [1.237, 5.369, 5.564], [8.767, 1.47, 9.848], [6.233, 7.219, 6.183], [6.572, 4.59, 6.123], [0.334, 4.105, 6.135], [7.534, 5.46, 11.943], [8.918, 7.18, 16.769], [2.225, 8.079, 23.64], [0.462, 3.146, 25.456], [3.974, 6.965, 23.927], [5.72, 5.559, 23.442], [0.52, 1.427, 21.873], [3.954, 1.332, 21.778], [7.478, 0.339, 25.392], [7.685, 2.794, 19.982], [3.97, 3.15, 25.454], [0.469, 0.336, 25.398], [3.968, 1.714, 23.929], [9.354, 9.202, 19.695], [0.474, 6.962, 23.934], [9.272, 5.383, 21.369], [7.466, 3.148, 25.452], [1.861, 4.122, 19.571], [7.415, 9.586, 21.073], [1.771, 9.362, 16.63], [2.047, 9.41, 19.53], [9.216, 4.298, 25.029], [9.306, 1.473, 20.02], [6.048, 5.305, 21.271], [2.212, 0.302, 23.444], [9.272, 10.496, 21.37], [9.112, 2.148, 15.341], [1.965, 0.404, 17.972], [2.216, 4.297, 25.029], [2.331, 5.301, 21.32], [5.718, 2.83, 23.634], [0.466, 7.951, 20.075], [3.967, 5.589, 25.395], [0.464, 1.712, 23.927], [3.98, 8.397, 25.456], [0.461, 7.73, 13.778], [7.587, 4.026, 21.607], [5.719, 4.299, 25.023], [7.474, 8.398, 25.453], [5.725, 8.082, 23.632], [5.674, 0.419, 21.167], [9.47, 6.502, 19.669], [9.217, 5.558, 23.448], [2.227, 0.145, 21.318], [5.409, 7.04, 20.273], [9.227, 9.55, 25.025], [9.228, 8.08, 23.64], [4.025, 7.961, 18.304], [9.916, 9.052, 14.807], [1.081, 6.896, 15.407], [0.479, 8.395, 25.461], [9.908, 0.432, 11.925], [0.453, 2.772, 20.333], [9.982, 9.043, 16.726], [7.469, 1.714, 23.923], [5.727, 9.547, 25.024], [9.39, 3.983, 19.728], [0.516, 7.75, 18.007], [5.722, 0.305, 23.442], [7.465, 5.591, 25.401], [7.474, 6.965, 23.928], [3.971, 0.339, 25.397], [2.215, 2.826, 23.644], [9.223, 0.305, 23.437], [2.21, 5.554, 23.446], [2.303, 6.771, 19.71], [4.077, 9.444, 21.098], [0.548, 4.16, 21.74], [6.904, 4.729, 19.285], [0.468, 5.587, 25.406], [2.226, 9.548, 25.029], [7.336, 1.511, 21.686], [9.216, 2.832, 23.635], [0.944, 0.914, 12.907], [4.111, 6.954, 15.482], [5.873, 9.904, 19.249], [5.168, 2.092, 14.934], [2.24, 7.175, 12.797], [5.789, 2.222, 16.704], [3.89, 7.878, 20.117], [0.47, 6.708, 21.742], [8.386, 5.658, 17.911], [7.187, 7.478, 18.714], [5.875, 7.112, 15.387], [0.514, 9.415, 21.567], [1.335, 9.439, 12.691], [3.447, 7.032, 21.797], [1.882, 1.394, 19.789], [2.364, 7.237, 17.001], [4.165, 4.579, 21.287], [8.203, 2.405, 17.873], [4.807, 0.48, 14.616], [5.81, 1.939, 19.453], [7.476, 9.142, 19.063], [6.236, 8.569, 16.126], [9.68, 2.398, 16.9], [3.888, 0.803, 17.823], [9.678, 6.749, 12.698], [7.578, 6.587, 21.82], [-0.073, 0.594, 17.33], [1.412, 2.564, 17.519], [6.498, 7.244, 13.621], [9.865, 4.224, 16.952], [3.9, 9.283, 12.059]]}, "run_times": ["melt and quench of 2 cells with the learned potential PET-MAD, 64 runs (175 atoms): 2,319 to 5,600 s each on 4 vCPUs (AMD EPYC, Intel Xeon).", "r²SCAN relaxation, 127 runs (175 atoms): 278 to 2,631 s each on 16 vCPUs (AMD EPYC, Intel Xeon).", "HSE06 single point, 4 runs (175 atoms): 526 to 1,227 s each on 16 vCPUs (AMD EPYC, Intel Xeon)."]}